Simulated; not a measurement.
{"formula": "C10H9CdNO8", "space_group": "P-1", "property": "Bader charges", "method": {"name": "r²SCAN+rVV10, with Bader's analysis of the density", "program": "our DFT code", "known_error": "In our tests on over 100 crystals, our DFT code's and VASP's mean charges of an element differed by 0.01 e in the median, and by about 0.3 e at most, in perchlorates, where our DFT code's match a calculation with all the electrons."}, "notes": ["Sites are numbered by element in the order of the structure's list, and are given only where an element's atoms differ by 0.05 e or more.", "A Bader charge is not an oxidation state: in a salt it's usually smaller, and in an alloy it also counts how the atoms share the space.", "Our own script averages the atoms' charges, and gives any maximum of the density on a bond between two like atoms of a non-metal or metalloid to those atoms.", "The remaining notes are on the crystal's structure and ground state.", "The gap in r²SCAN+rVV10 is typically 20 to 30% too narrow, by our tests."], "structure": {"cell": {"a": 4.876, "b": 10.729, "c": 11.918, "alpha": 114.87, "beta": 91.25, "gamma": 94.7}, "sites": [["N", "2i", 0.0567, 0.3249, 0.1689], ["H", "2i", 0.0404, 0.434, 0.0613], ["H", "2i", -0.0198, 0.7441, 0.5303], ["H", "2i", -0.0377, 0.9437, 0.3633], ["H", "2i", 0.0629, 0.2178, 0.2776], ["H", "2i", 0.2041, 0.9229, 0.4381], ["H", "2i", 0.2489, 0.7059, 0.4274], ["H", "2i", 0.2883, 0.1544, 0.1134], ["H", "2i", 0.3964, 0.2796, 0.0586], ["H", "2i", 0.4176, 0.4339, 0.6103], ["Cd", "2i", 0.4382, 0.8751, 0.2179], ["C", "2i", 0.0461, 0.1433, 0.9535], ["C", "2i", 0.0173, 0.6957, 0.7313], ["C", "2i", 0.0292, 0.5725, 0.8555], ["C", "2i", 0.185, 0.6062, 0.6484], ["C", "2i", 0.2176, 0.2244, 0.0764], ["C", "2i", 0.204, 0.4842, 0.7771], ["C", "2i", 0.1996, 0.7285, 0.5225], ["C", "2i", 0.2817, 0.5013, 0.6732], ["C", "2i", 0.313, 0.3735, 0.8076], ["C", "2i", 0.37, 0.86, 0.6099], ["O", "2i", 0.1116, 0.8856, 0.3551], ["O", "2i", 0.1669, 0.0646, 0.8635], ["O", "2i", 0.2058, 0.838, 0.0455], ["O", "2i", 0.2444, 0.3646, 0.9037], ["O", "2i", 0.2597, 0.6118, 0.5427], ["O", "2i", 0.32, 0.9673, 0.5954], ["O", "2i", 0.4731, 0.2979, 0.7311], ["O", "2i", 0.4592, 0.1396, 0.3112]], "relaxed_in": "r²SCAN+rVV10", "starting_structure": "a measured one from the Crystallography Open Database"}, "values": {"mean_charges_e": {"N": -1.33, "H": 0.25, "Cd": 1.41, "C": 0.76, "O": -1.25}, "charges_of_unlike_sites_e": {"H1": 0.22, "H2": 0.07, "H3": 0.63, "H4": 0.18, "H5": 0.62, "H6": 0.13, "H7": 0.12, "H8": 0.13, "H9": 0.13, "C1": 1.8, "C2": 0.49, "C3": 0.47, "C4": 0.62, "C5": 0.27, "C6": 0.03, "C7": 0.42, "C8": 0.0, "C9": 1.8, "C10": 1.74, "O1": -1.24, "O2": -1.27, "O3": -1.25, "O4": -1.27, "O5": -1.17, "O6": -1.27, "O7": -1.24, "O8": -1.26}, "mean_basin_volumes_Å3": {"N": 11.1, "H": 4.6, "Cd": 15.5, "C": 7.9, "O": 16.4}}, "ground_state": {"method": "r²SCAN+rVV10", "program": "our DFT code", "energy_above_hull_meV_per_atom": 205, "magnetic_order": "none"}, "notes_on_the_results": {"notes": ["The remaining notes are on the crystal's structure and ground state.", "Its volume ends 5% smaller than in the measured structure from which it began. The calculation leaves out thermal and zero-point expansion."]}, "run_times": {"this_property": ["Our DFT code, r²SCAN+rVV10 single point with Bader charges (58 atoms, 72 k-points): 37 s on 16 vCPUs (AMD EPYC)."]}}